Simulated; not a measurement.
{"formula": "Zr2VAgN", "space_group": "P4/mmm", "property": "magnetic ground state among collinear orders", "method": {"name": "r²SCAN", "program": "dft", "known_error": "On metals of V to Ni other than oxides and halides in our tests, it told rightly whether a magnet has a net moment or is an antiferromagnet in 82 of 96, made strong magnets' net moments 14% too large on average, and gave moments to 13 of 22 that have no magnetic order. Its competing phases and elements may have used any of our builds. Put on one zero, their energies agreed within 0.13 meV per atom in nine of ten, but about one magnetic run in fifty ended in another state."}, "notes": ["The moments are spins alone, and a site's is that within a sphere whose radius is about 0.4 of its atom's shortest bond.", "Plain r²SCAN's moments in the antiferromagnetic metals that we tested were about right where the measured ones are large, but 1 to 2 μB too high where those are about 2 μB or less. Plain r²SCAN also gives moments, small or large, to many metals that have no magnetic order."], "caution": "Some of these results are doubtful; see the notes after them.", "values": {"magnetic_order": "antiferromagnetic", "kind_of_order_is_decided_in_this_method": true, "net_moment_μB_per_formula_unit": 0.0, "site_moments_μB": {"V": [1.42, -1.42]}, "list_of_orders": [{"order": "the ground state's order (spins opposed in all of the V–V pairs at 4.01 Å and none at 4.49 Å)", "energy_meV_per_magnetic_atom": -176}, {"order": "spins opposed in all of the V–V pairs at 4.01 Å and all at 4.49 Å", "energy_meV_per_magnetic_atom": -98}, {"order": "parallel spins (1.1 μB on V)", "energy_meV_per_magnetic_atom": 0}, {"order": "spins opposed in none of the V–V pairs at 4.01 Å and half at 4.49 Å (1.1 μB on V)", "energy_meV_per_magnetic_atom": 11.2}]}, "structure": {"cell": {"a": 4.489, "c": 4.008}, "sites": [["Zr", "2e", 0, 0.5, 0.5], ["V", "1a", 0, 0, 0], ["Ag", "1c", 0.5, 0.5, 0], ["N", "1b", 0, 0, 0.5]], "relaxed_in": "r²SCAN", "starting_structure": "a calculated one from the Alexandria database"}, "ground_state": {"method": "r²SCAN", "program": "dft", "energy_above_hull_meV_per_atom": 56}, "notes_on_the_results": {"notes": ["By their coarse meshes of k-points, the list's energies can be several meV off.", "Spins are opposed in all of the V–V pairs at 4.01 Å and in none at 4.49 Å. The spins form alternating (001) layers, 4.0 Å apart. The pairs that N bridges at over 140° are V–N–V at 4.01 Å (180°), all opposed.", "This is the lowest state found from 15 collinear starts. The list's distances and energies, per V, are from rougher runs with fewer k-points, on one structure close to the final one. With the two compared states relaxed and with the full k-points, this state lies 144 meV per V below parallel spins. The list leaves out further states, from +14.4 up."]}}